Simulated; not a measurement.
{"formula": "K5OI2Br", "space_group": "Immm", "property": "refractive index and optical absorption", "method": {"name": "r²SCAN+rVV10 by independent particles, moved to HSE06's gap, without excitons, local fields, phonons or spin–orbit coupling", "program": "dft", "known_error": "In our tests on 54 crystals with direct gaps over 1.2 eV, it missed the refractive index measured below the gap by 3% on average, while Abbe numbers were about a quarter too high, and absorption near the edge was often only half the measured."}, "notes": ["If p, d or f levels of I form a band edge, spin–orbit coupling mixes them, which can brighten a weak or forbidden transition, though not one that parity forbids, and can shrink the spread between polarisations.", "The onsets share the error of HSE06's gap. In our tests on 150 semiconductors to which it gave 1 to 4 eV, HSE06 missed the measured gap by 0.3 eV on average, and was up to about 1 eV too narrow in ionic ones.", "The remaining notes are on the crystal's structure and ground state.", "The gap in r²SCAN+rVV10 is typically 20 to 30% too narrow, by our tests."], "structure": {"cell": {"a": 5.097, "b": 7.488, "c": 16.412}, "sites": [["K", "2a", 0, 0, 0], ["K", "8l", 0, 0.2581, 0.3884], ["O", "2b", 0, 0.5, 0.5], ["I", "4i", 0, 0, 0.2117], ["Br", "2d", 0.5, 0, 0.5]], "relaxed_in": "r²SCAN+rVV10", "starting_structure": "a calculated one from the Alexandria database"}, "values": {"refractive_index_at_long_wavelengths": 1.67, "electronic_permittivity": 2.78, "refractive_index_at_589_nm": 1.7, "refractive_index_at_589_nm_by_polarisation": {"along a": 1.69, "along b": 1.71, "along c": 1.71}, "birefringence_at_long_wavelengths": 0.017, "birefringence_at_589_nm": 0.018, "abbe_number": null, "onset_of_direct_absorption_at_1_per_μm_eV": 3.18, "onset_above_band_gap_eV": 0.55, "onset_of_direct_absorption_at_10_per_μm_eV": 5.35, "direct_absorption_at_589_nm_per_μm": 0, "efficiency_of_an_ideal_solar_cell_0.5_μm_thick_by_direct_absorption_percent": 3.6}, "ground_state": {"method": "r²SCAN+rVV10", "program": "dft", "energy_above_hull_meV_per_atom": 46, "magnetic_order": "none"}, "notes_on_the_results": {"notes": ["Every transition is moved up by 0.85 eV, which makes the least direct gap 2.63 eV, as in HSE06. That is also its band gap.", "The transition across r²SCAN+rVV10's least direct gap, at Γ, is weak: its Kane energy 2|p|²/m is 0.12 eV, as a mean over polarisations (0.35 along a, 0.00 along b and 0.00 along c). The first transition at that point whose mean Kane energy is 1 eV or more lies 2.43 eV higher.", "Direct absorption that is under 1 per μm, but can still matter in a thick piece, begins at the least direct gap of 2.63 eV.", "Some polarisation reaches 1 per μm at 3.14 eV, and at 3.38 eV all of them do, a spread of 0.25 eV. By axis, it is first reached at 3.38 eV along a, 3.20 eV along b and 3.14 eV along c.", "Up to 10 eV, the mean ε₂, smoothed by 0.1 eV, has a peak of 4.6 at 8.0 eV.", "The mean index rises by 0.0318 from 656 to 486 nm, for an Abbe number of 22.1, which doesn't count, since the crystal absorbs at or near those wavelengths.", "Sunlight (AM1.5G) offers 4.7 mA/cm² above the band gap of 2.63 eV, of which a film 500 nm thick on a mirror, with no reflection at its front, absorbs 1.7. With only the radiative loss of a perfect absorber with that gap, a film's efficiency would be 3.6%."]}, "run_times": {"this_property": ["HSE06 single point with band energies (9 atoms, 36 k-points, bands at 1 k-point): 17 s on 16 vCPUs (Intel Xeon).", "r²SCAN+rVV10 single point with independent-particle optics (9 atoms, 72 k-points, 36-point k-mesh for the optics, 100 bands, k·p interpolation between the k-points): 49 s on 4 vCPUs (Intel Xeon).", "r²SCAN+rVV10 single point with independent-particle optics (9 atoms, 72 k-points, 1 k-point for the optics, 19 empty bands): 39 s on 4 vCPUs (Intel Xeon).", "Together these used 10 vCPU-minutes."]}}